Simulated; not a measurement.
{"formula": "C8H5NO", "space_group": "P2_1/c", "property": "relaxed structure and formation energy", "method": {"name": "r²SCAN+rVV10", "program": "dft", "known_error": "On molecular and organic crystals with hydrogen in our tests, none with a Hubbard U, it put 14 formation energies 0.1 eV per atom below their measured enthalpies, and made volumes 5% too small, on average. Its competing phases and elements may have used any of our builds. Put on one zero, their energies agreed within 0.13 meV per atom in nine of ten, but about one magnetic run in fifty ended in another state."}, "notes": ["The hull is built from a list of measured and predicted phases of these elements, in the same method. Most of those were relaxed by a learned potential and then loosely by DFT, which in a few left the potential's cell as it was.", "The formation energy leaves out zero-point energy, which matters with so much hydrogen.", "The cohesive energy is relative to free atoms, and not to free molecules.", "An organic compound can lie far above the hull and still keep, since its bonds change only over high barriers.", "The groups are judged by their atoms' distances, and leave out bonds to metals.", "A label such as C1 counts that element's sites, in the structure's order.", "The formation energy is relative to graphite, H₂ molecules, O₂ molecules and N₂ molecules.", "Our list of phases has no other structure of this formula, so none was compared.", "In a crystal of molecules, the gap in r²SCAN+rVV10 was typically 35 to 45% narrower than by G₀W₀ in our tests."], "structure": {"cell": {"a": 3.67, "b": 15.301, "c": 10.488, "beta": 92.13}, "sites": [["C", "4e", 0.0033, 0.1897, 0.2603], ["C", "4e", 0.0492, 0.0331, 0.2955], ["C", "4e", 0.0744, 0.2192, 0.7974], ["C", "4e", 0.1158, 0.1183, 0.3373], ["C", "4e", 0.1233, 0.5186, 0.323], ["C", "4e", 0.1731, 0.6737, 0.3572], ["C", "4e", 0.2322, 0.5887, 0.3996], ["C", "4e", 0.291, 0.129, 0.4596], ["H", "4e", 0.0705, 0.6705, 0.7632], ["H", "4e", 0.1355, 0.5213, 0.8554], ["H", "4e", 0.175, 0.048, 0.8544], ["H", "4e", 0.2628, 0.7286, 0.4157], ["H", "4e", 0.3677, 0.5782, 0.4918], ["O", "4e", 0.2796, 0.1975, 0.8858], ["N", "4e", 0.4299, 0.1293, 0.5606]], "relaxed_in": "r²SCAN+rVV10", "before_relaxation": {"source": "a measured one from the Crystallography Open Database", "space_group": "P2_1/c", "cell": {"a": 3.789, "b": 15.58, "c": 10.759, "beta": 93.73}, "sites": [["C", "4e", 0.0145, 0.1876, 0.2579], ["C", "4e", 0.0491, 0.0339, 0.2934], ["C", "4e", 0.0904, 0.2222, 0.7937], ["C", "4e", 0.1212, 0.1172, 0.3339], ["C", "4e", 0.1256, 0.52, 0.3225], ["C", "4e", 0.1618, 0.6721, 0.3569], ["C", "4e", 0.2293, 0.5889, 0.3975], ["C", "4e", 0.3021, 0.128, 0.4558], ["H", "4e", 0.0231, 0.6785, 0.7557], ["H", "4e", 0.1192, 0.5134, 0.8449], ["H", "4e", 0.1739, 0.0369, 0.8503], ["H", "4e", 0.2372, 0.7191, 0.4083], ["H", "4e", 0.347, 0.5791, 0.4769], ["O", "4e", 0.2865, 0.2, 0.8815], ["N", "4e", 0.4433, 0.1295, 0.5536]]}}, "values": {"formation_energy_eV_per_atom": -0.018, "energy_above_hull_meV_per_atom": 297, "cohesive_energy_eV_per_atom": 5.42, "band_gap_eV": 2.91, "gap_is_direct": true, "least_direct_gap_eV": 2.91, "density_g_per_cm3": 1.48, "volume_Å3_per_atom": 9.81, "magnetic_order": "none", "covalent_groups_of_non_metals_per_formula_unit": {"C8H5NO": 1}, "dimensions_of_bonding": 0, "is_polar": false, "nearest_neighbours_Å": {"C–H": 1.08, "C–N": 1.16, "C–O": 1.22, "C–C": 1.39}, "neighbours": {"C1 and C4": "3 C at 1.39 to 1.47 Å", "C2, C5, C6 and C7": "1 H at 1.08 to 1.09 Å and 2 C at 1.39 Å (C–C–C 120 to 121°)", "C3": "1 H at 1.10 Å, 1 O at 1.22 Å and 1 C at 1.47 Å (O–C–C 124°)", "C8": "1 N at 1.16 Å and 1 C at 1.42 Å (N–C–C 174°)", "H1, H2, H3, H4 and H5": "1 C at 1.08 to 1.10 Å", "O": "1 C at 1.22 Å", "N": "1 C at 1.16 Å"}, "lowest_mixture_of_other_formulas": [{"formula": "C", "share_of_atoms": 0.533}, {"formula": "NH3·H2O", "space_group": "Pbca", "share_of_atoms": 0.467, "formation_energy_eV_per_atom": -0.675}], "energy_above_that_mixture_meV_per_atom": 297}, "measured": ["Measured at 173 K: a = 3.789 Å, b = 15.580 Å, c = 10.759 Å and β = 93.73° (Britton and Cramer, Acta Crystallographica C, 2006; COD 2015376). The relaxed volume is 7.1% smaller. In the measured cell, the relaxed fractional coordinates put every atom but H within 0.10 Å of its measured place, and every H within 0.23 Å. A measured place of H is often rough, above all where it was found with X-rays, which hardly see H and put it too near the atom that it is bonded to.", "Measured on C16H10N2O2 (P21/c): optical gap 1.7 eV (film, UV-vis absorption edge)."], "notes_on_the_results": {"notes": ["DFT reaches this structure both by itself and after a learned potential has taken the relaxation's first steps. No distortion of lower symmetry was looked for, except any that an order of spins or orbitals brings, so the crystal may be unstable against one.", "Its volume ends 7% smaller than in the measured structure from which it began. The calculation leaves out thermal and zero-point expansion.", "The strongest bonds, judged by their lengths, form separate C₈H₅ON groups, and the shortest contact between those is H–H at 2.33 Å. Between atoms other than H it is C–O at 3.11 Å.", "No moments survive from a start with parallel spins.", "The band gap is direct, at Γ. The conduction bands are as low at a point near k = (0.07, 0.08, 0.15), to within 0.01 eV. Here k is in the reciprocal axes of the conventional cell."]}, "run_times": {"relaxation_and_ground_state": ["The learned potential PET-MAD, first guess at the structure, which DFT may not use (60 atoms): 28 s on 4 vCPUs (Intel Xeon).", "r²SCAN+rVV10 single point, 2 runs (60 atoms, 16 k-points, spin-polarised): 11 to 13 s each on 16 vCPUs (AMD EPYC).", "r²SCAN+rVV10 relaxation, 5 runs (60 atoms): from 11 s (20 k-points, 2 steps) to 26 s (16 k-points, 11 steps) on 16 vCPUs, summing to 78 s.", "r²SCAN+rVV10 single point with band energies, 3 runs (60 atoms, 20 k-points): from 10 s (bands at 15 k-points) to 13 s (bands at 55 k-points) on 16 vCPUs (AMD EPYC), summing to 34 s.", "Together these used 38 vCPU-minutes."]}}